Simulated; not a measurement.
{"formula": "MgZnZrO4", "space_group": "Imma", "property": "surface energy and band edges", "of": {"face": "(1 1 0)", "termination": "half a plane of Zn, with MgZrO4 at 1.09 Å beneath it as cut"}, "method": {"name": "r²SCAN on a slab, with HSE06 for the band edges that are marked so", "program": "dft", "known_error": "In our tests on ten faces, ionisation energies were on average 0.4 eV off in HSE06 and 0.8 in r²SCAN, and up to 1.1 and 1.7 too low (MgO), and seven faces' affinities 0.3 and 0.4 eV off on average, and up to 0.9 and 1.2; the surface energy is untested."}, "notes": ["The band edges are the crystal's own, and leave out the face's states in the gap.", "The cut leaves half of one plane on each side, and a face that ends in a whole plane can have very different values.", "The slab is bare and stoichiometric. A learned potential (PET-OMat) chose its cut and starting positions, from which r²SCAN relaxed it, with its middle held. A reconstruction may have been missed.", "The remaining notes are on the crystal's structure and ground state.", "The gap in r²SCAN is typically 20 to 30% too narrow, by our tests."], "structure": {"cell": {"a": 6.015, "b": 6.316, "c": 8.651}, "sites": [["Mg", "4c", 0.25, 0.25, 0.25], ["Zn", "4e", 0, 0.25, 0.638], ["Zr", "4a", 0, 0, 0], ["O", "8h", 0, 0.0184, 0.2393], ["O", "8i", 0.2327, 0.25, 0.0047]], "relaxed_in": "r²SCAN", "starting_structure": "a calculated one from the Alexandria database", "slab": {"atoms": 140, "thickness_A": 21.8, "surface_cell": {"a": 8.65, "b": 8.72, "gamma": 90.0}}}, "values": {"surface_energy_J_per_m2": 1.23, "ionisation_energy_eV": 5.95, "electron_affinity_eV": 2.18, "ionisation_energy_hse06_eV": 6.67, "electron_affinity_hse06_eV": 1.77, "gap_at_face_eV": 3.47, "filled_surface_states_above_valence_top_eV": 0.29, "tensile_surface_stress_averaged_over_directions_N_per_m": -0.5, "outer_atoms_move_out_from_slab_middle_A": {"Zn": -0.83}}, "ground_state": {"method": "r²SCAN", "program": "dft", "energy_above_hull_meV_per_atom": 77, "magnetic_order": "none"}, "notes_on_the_results": {"notes": ["The cut breaks 5.3 Mg–O (2.10 Å), 5.3 Zn–O (2.00 to 2.03 Å) and 5.3 Zr–O (2.11 Å) bonds per nm², for the two new faces together."]}, "run_times": {"this_property": ["The learned potential PET-OMat, first guess at the structure, which DFT may not use (14 atoms): 13 s on 4 vCPUs (AMD EPYC).", "The learned potential PET-OMat, screening and relaxations of candidate slabs, 3 runs (at most 128 atoms): from 2.4 min (1 face) to 15 min (12 faces) on 16 vCPUs (AMD EPYC), summing to 22 min.", "r²SCAN relaxation in a fixed cell, 6 runs (cell with vacuum): from 20 s (70 atoms, 9 k-points, 7 steps) to 1.9 min (140 atoms, 4 k-points, 6 steps) on 16 vCPUs, summing to 5.7 min.", "r²SCAN single point, 8 runs (cell with vacuum): from 11 s (84 atoms, 4 k-points) to 84 s (140 atoms, 8 k-points) on 16 vCPUs, summing to 5.8 min.", "r²SCAN single point, 5 runs: from 21 s (14 atoms, 96 k-points) to 97 s (42 atoms, 16 k-points, cell with vacuum) on 4 vCPUs (Intel Xeon), summing to 3.4 min.", "r²SCAN single point with band energies, 3 runs (cell with vacuum): from 34 s (70 atoms, 16 k-points, bands at 16 k-points) to 5.1 min (140 atoms, 9 k-points, bands at 16 k-points) on 16 vCPUs, summing to 8.9 min.", "r²SCAN single point with band energies, 2 runs (14 atoms, bands at 1 k-point): 8 s (3×3×3 k-mesh) and 10 s (48 k-points) on 4 vCPUs (Intel Xeon).", "HSE06 single point with band energies (14 atoms, 3×3×3 k-mesh, bands at 3 k-points): 16 s on 16 vCPUs (Intel Xeon).", "HSE06 single point, 3 runs (4 k-points, cell with vacuum): from 14 s (42 atoms) to 4.3 min (84 atoms) on 16 vCPUs, summing to 6.2 min.", "Together these used 13 vCPU-hours.", "These runs were for 3 cuts of its faces together."]}}